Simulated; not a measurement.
{"formula": "YFeRuB2", "space_group": "I-4m2", "property": "electric field gradients and quadrupole couplings", "method": {"name": "r²SCAN", "program": "dft", "known_error": "In our tests on 74 crystals, none a known magnet or with a U, 83 quadrupole couplings lay typically 10% from the measured ones, but small ones can be far off, and in four salts with nearly degenerate d orbitals Fe's Mössbauer splittings were mostly 1.6 to 3 times too large."}, "notes": ["The gradients are for atoms at rest. Vzz is the tensor's principal value of largest size. A coupling is the size of eQVzz/h, for the isotope's tabulated quadrupole moment Q (Stone, IAEA, INDC(NDS)-0833, 2021).", "The gradients are those of the magnetic state, whose order, uneven filling of the orbitals or slight distortion can give a site a gradient or an asymmetry that the structure's symmetry forbids. Where it makes a site's atoms differ, the largest is given. An NQR line leaves out the hyperfine field of that order, which would split it.", "The remaining notes are on the crystal's structure and ground state.", "r²SCAN puts the magnetic metals Cr, Fe and Co too low in energy beside many of their compounds, so one that has been made can seem unstable, most of all where that element is among its competing phases.", "r²SCAN can give a metal moments that are too large, or that the real one lacks, and can choose the wrong order."], "caution": "Some of these results are doubtful; see the notes after them.", "structure": {"cell": {"a": 3.638, "c": 9.846}, "sites": [["Y", "2a", 0, 0, 0], ["Fe", "2c", 0, 0.5, 0.25], ["Ru", "2d", 0, 0.5, 0.75], ["B", "4e", 0, 0, 0.3638]], "relaxed_in": "r²SCAN", "starting_structure": "a calculated one from the Alexandria database"}, "values": {"sites": {"Y": {"Vzz_1e21_V_per_m2": -8.87, "asymmetry": 0.0}, "Fe": {"Vzz_1e21_V_per_m2": 3.24, "asymmetry": 0.0}, "Ru": {"Vzz_1e21_V_per_m2": 4.6, "asymmetry": 0.0, "isotope": "101Ru", "quadrupole_coupling_size_MHz": 51.2, "highest_NQR_line_MHz": 15.4}, "B": {"Vzz_1e21_V_per_m2": 0.94, "asymmetry": 0.37, "Vzz_axis": "along c", "isotope": "11B", "quadrupole_coupling_size_MHz": 0.924, "highest_NQR_line_MHz": 0.473}}}, "ground_state": {"method": "r²SCAN", "program": "dft", "energy_above_hull_meV_per_atom": 94, "magnetic_order": "ferromagnetic"}, "notes_on_the_results": {"notes": ["By Löwdin's projections, B's p orbital along the axis of Vzz holds 0.80 electrons, and the two across it 0.94 each on average. These counts move charge from anions to cations, so they compare only between sites with like neighbours, and to about 0.03 electron. In our tests an imbalance of under 0.2 electron followed the gradient poorly.", "At Y, Fe and Ru, a coarser mesh of k-points may change the gradient by up to a quarter, or by 0.04 × 10²¹ V/m² where it is small."]}, "run_times": {"this_property": ["r²SCAN single point with electric field gradients (5 atoms, 6,561 k-points, spin-polarised): 46 s on 16 vCPUs (AMD EPYC).", "r²SCAN single point with electric field gradients (5 atoms, 3,087 k-points, spin-polarised): 76 s on 4 vCPUs (AMD EPYC).", "r²SCAN single point (5 atoms, 1,568 k-points, spin-polarised): 66 s on 4 vCPUs (Intel Xeon).", "Together these used 22 vCPU-minutes."]}}